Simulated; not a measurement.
{"formula": "Ba3WO5Cl2", "space_group": "Cmcm", "property": "effective masses", "method": {"name": "r²SCAN without spin–orbit coupling or phonons, as the bare bands' conductivity masses, averaged over each edge's carriers at 300 K", "program": "The DFT code and BoltzTraP2 26.3.1", "known_error": "In our tests against HSE06 with spin–orbit coupling, r²SCAN's mean masses were 8% off for the electrons of 12 semiconductors and 13% off for the holes of nine, which were mostly too light."}, "notes": ["A carrier's mass is the harmonic mean over directions.", "The distance to the next band is the least at one k-point, among the states within 0.1 eV of the edge.", "Values are capped at 50 mₑ. A heavier mass is only rough, and the interpolation's noise can make it far too light.", "Coordinates of k are in the reciprocal axes of the conventional cell.", "The remaining notes are on the crystal's structure and ground state.", "In a wide-gap oxide of Ti, V, Nb, Ta, Mo or W, the gap in r²SCAN is typically 0 to 15% below the measured edge of absorption, by our tests."], "values": {"electron_mass_mₑ": 2.7, "electron_masses_by_direction_mₑ": {"along a": 1.6, "along c": 2.1, "along b": "over 50"}, "electron_density_of_states_mass_mₑ": 4.2, "effective_density_of_conduction_states_at_300_K_per_cm3": 2.1e+20, "conduction_bottom_at": "near k = (0, 0.33, 0)", "distance_to_the_next_conduction_band_eV": 0.06, "hole_mass_mₑ": 2.6, "hole_masses_by_direction_mₑ": {"along a": 1.5, "along c": 2.1, "along b": "over 50"}, "hole_density_of_states_mass_mₑ": 4.1, "effective_density_of_valence_states_at_300_K_per_cm3": 2.1e+20, "valence_top_at": "Γ", "distance_to_the_next_valence_band_eV": 0.08}, "structure": {"cell": {"a": 5.816, "b": 13.822, "c": 11.526}, "sites": [["Ba", "4c", 0, 0.0933, 0.25], ["Ba", "8f", 0, 0.3478, 0.0428], ["W", "4c", 0, 0.7563, 0.25], ["O", "4c", 0, 0.8825, 0.25], ["O", "16h", 0.2229, 0.2792, 0.637], ["Cl", "4a", 0, 0, 0], ["Cl", "4c", 0, 0.5065, 0.25]], "relaxed_in": "r²SCAN", "starting_structure": "a calculated one from the Materials Project"}, "ground_state": {"method": "r²SCAN", "program": "dft", "energy_above_hull_meV_per_atom": 0, "magnetic_order": "none"}, "notes_on_the_results": {"notes": ["Electrons, whose edge lies at a point near k = (0, 0.33, 0): 1.61 mₑ along a, 2.06 along c and 62 along b, with a harmonic mean of 2.67. Their density-of-states mass, with all bands and valleys, is 4.18 mₑ. At the edge's own wavevector, the next band lies 0.24 eV higher. Among the states within 0.1 eV of the edge, that vertical distance falls to about 0.06 eV.", "The valence band comes within 0.02 eV of its top at a point near k = (0, 0.33, 0) too.", "Holes, whose edge lies at Γ: 1.49 mₑ along a, 2.11 along c and 300 along b, with a harmonic mean of 2.61. Their band comes within 0.02 eV of that edge at a point near k = (0, 0.33, 0), where the gap counts as direct. Their density-of-states mass, with all bands and valleys, is 4.15 mₑ. At the edge's own wavevector, the next band lies 0.32 eV lower. Among the states within 0.1 eV of the edge, that vertical distance falls to about 0.08 eV."]}, "run_times": {"this_property": ["r²SCAN single point with band energies, 6 runs (22 atoms, 24 k-points): from 12 s (bands at 28 k-points) to 35 s (bands at 320 k-points) on 16 vCPUs, summing to 2.5 min.", "r²SCAN single point with band energies (22 atoms, 24 k-points, bands at 2 k-points): 14 s on 4 vCPUs (AMD EPYC).", "BoltzTraP2, band interpolation and Boltzmann transport (22 atoms, 4 bands, 512 irreducible k-points): 10 s on 4 vCPUs (AMD EPYC).", "Together these used 42 vCPU-minutes."]}}